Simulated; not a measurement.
{"film": "amorphous In–Ga–Zn oxide (In:Ga:Zn = 1:3:2)", "defect": "one added H", "method": "Plane-wave PAW DFT in VASP 6.6.1, with the potentials In_d, Ga_d_GW, Zn, O and H, at 450 eV, in a periodic amorphous cell of about 72 metal atoms, made self-consistent at the one k-point (¼, ¼, ¼). Each run begins with a rough one in PBEsol, which in a charged cell gives a BRMIX warning, as it starts from neutral atoms. Every run is a single point at a structure that r²SCAN relaxed in our DFT code, in a cell that a learned potential had quenched. A defect's structure is a minimum from a search about one site. It needn't be the lowest there, nor its charge the stable one. The cell has one defect for about 100 O, and a uniform background cancels any charge. Its O are matched to the perfect film's by the least movement, which also names any vacant site, and a distance from the defect is from the nearest of that site and its H. r²SCAN and LAK are meta-GGAs, and HSE06 is a screened hybrid. A quadrupole coupling, as NMR sees it, is C_Q = eQV_zz/h, where V_zz is the largest principal value in size of the electric field gradient at the nucleus, with the atoms at rest and no spin. η is that tensor's asymmetry, from 0 to 1, and near 1 the sign of C_Q means little. Q is 2.85783 for ²H, −25.58 for ¹⁷O, 772 for ¹¹⁵In, 107 for ⁷¹Ga and 122 for ⁶⁷Zn, in mb (Pyykkö, Mol. Phys. 116, 1328, 2018), the last good to 8%. The cores are frozen, so their polarisation is left out. The atoms described are any H, any hydroxyl's O, the nearest metal to any H on metal and, where electrons are trapped, the nearby metal or pair of metals whose spheres gain most s electrons in r²SCAN. Beside an H, those must also match the metals that hold the electrons in our DFT code. If that leaves no O or no metal, the most changed one is added, which is that within 4 Å whose 1s level the defect moves most, up or down. In, Ga and Zn count as bonded to O within 2.65, 2.35 and 2.5 Å, and to H within 2.45, 2.2 and 2.25, and H to O within 1.3.", "film's_making": "The film is modelled by 8 cubic, periodic and stoichiometric cells of 168 atoms, with no surface and no hydrogen of their own. A learned potential cooled each from a melt, at 10 K/ps from 1,900 to 700 K, at no pressure. r²SCAN relaxed the cells to zero pressure, though a cube keeps a shear stress of about 1 GPa, and aged them: it put a vacancy (neutral, and +2) or a proton at each O, or a hydride beside each metal atom, relaxed, undid that and relaxed again, and kept any form that was over 0.04 eV lower with no O–O or metal–metal bond. A wider search can still find lower ones. A sputtered or ALD film isn't made so, and its structure may differ.", "known_errors": "Against PySCF's r²SCAN with all electrons in 11 small molecules, the gradients at In, Ga and Zn were on average 10 to 12% too small with the usual potentials, and 2 to 4% with semicore ones, which free the next s and p shells. With either they were about 4% too small at O, and 3% too large at H. In four cells of amorphous InGaZnO₄, semicore potentials raised In's by 10%, Ga's by 9% and Zn's by 4%. No value here is corrected for that. In five defects' cells with the usual potentials, a cutoff of 600 eV or four k-points moved an element's in r²SCAN by under 1% on average. No larger cell was tried, and no second code has repeated a film.", "lab_check": "Against seven measured couplings of Zn, Ga and O in crystalline oxides and hydroxides, r²SCAN's median miss was 20%, which misses our bar of 15%, LAK's 20% and HSE06's 18%. r²SCAN's were 20 to 26% too small at three Ga, 43% at the one Zn, and up to 17% too large at three O. With semicore potentials, which we tried afterwards, its median miss was 18%. We found none at In or H, or in a film.", "series": "Quadrupole couplings: added H atoms in amorphous In–Ga–Zn oxide (In:Ga:Zn = 1:3:2)", "cell": {"name": "cell 5, site 78", "atoms_with_no_defect": "In12 Ga36 Zn24 O96", "side_Å": 12.89, "film's_density_g/cm³": 5.48}, "charge": "+1", "hydrogen_is": "a hydroxyl", "atoms_within_4_Å_of_the_defect_or_described_below,_by_their_numbers_in_this_cell,_xyz_in_Å": "H 168: 0.00 0.00 0.00; O 136: 0.13 0.96 -0.11; O 145: -0.49 -2.27 0.39; Ga 31: 1.74 1.44 -1.10; Ga 23: -0.66 2.04 1.36; O 108: 2.83 0.28 0.31; O 97: 0.70 1.12 2.62; O 143: 1.94 -2.35 -0.98; O 128: -2.05 -1.08 -2.23; Ga 35: 1.16 -3.04 0.72; O 107: -3.39 -0.15 0.35; Zn 61: -1.26 -2.27 2.21; O 104: -1.69 3.01 0.13; Ga 45: 3.19 -1.01 -0.92; In 2: 2.54 -0.16 2.43; O 106: 0.87 2.57 -2.33; In 3: -1.64 -2.95 -1.25; O 158: -1.87 1.39 2.78; O 156: 2.34 -2.15 1.82; O 91: 2.85 0.33 -2.29; In 6: -3.25 0.52 -1.70; O 76: -1.75 2.09 -2.56; Ga 28: -0.59 0.43 3.84; Ga 38: -0.76 3.52 -1.51; O 80: 2.74 2.80 -0.35", "nuclei": [{"nucleus": "²H of atom 168", "is": "a hydroxyl's H", "neighbours_(and_how_many_O_each_metal_has)": "nearest O at 0.974 and 2.35 Å; its O has Ga at 1.95 Å (5 O), Ga at 1.99 Å (5 O)", "C_Q_MHz": {"r²SCAN": 0.274, "LAK": 0.274, "HSE06": 0.275}, "η": {"r²SCAN": 0.1, "LAK": 0.1, "HSE06": 0.1}}, {"nucleus": "¹⁷O of atom 136", "is": "a hydroxyl's O", "neighbours_(and_how_many_O_each_metal_has)": "Ga at 1.95 Å (5 O), Ga at 1.99 Å (5 O); H at 0.974 Å", "from_the_defect_Å": 0.97, "in_the_perfect_film": "Ga at 1.86 Å (5 O), Ga at 1.86 Å (5 O), Ga at 2.05 Å (6 O)", "moved_from_there_Å": 0.87, "in_the_perfect_film_in_r²SCAN": {"C_Q_MHz": 4.56, "η": 0.95}, "C_Q_MHz": {"r²SCAN": 8.57, "LAK": 8.39, "HSE06": 8.66}, "η": {"r²SCAN": 0.57, "LAK": 0.63, "HSE06": 0.56}}, {"nucleus": "⁷¹Ga of atom 23", "is": "the most changed metal within 4 Å", "neighbours": "O at 1.88, 1.90, 1.98, 1.99 and 2.08 Å; nearest metal Ga at 2.95 Å", "from_the_defect_Å": 2.54, "in_the_perfect_film": "O at 1.86, 1.89, 1.90, 2.00 and 2.08 Å; nearest metal Ga at 2.90 Å", "moved_from_there_Å": 0.26, "in_the_perfect_film_in_r²SCAN": {"C_Q_MHz": 11.8, "η": 0.66}, "C_Q_MHz": {"r²SCAN": -13.1, "LAK": -13.2, "HSE06": -13.7}, "η": {"r²SCAN": 0.62, "LAK": 0.61, "HSE06": 0.6}}], "other_atoms_within_4_Å": {"columns": "the atom (and its neighbours), its distance from the defect in Å, C_Q in MHz in the perfect film in r²SCAN, the same here in r²SCAN, LAK and HSE06, and η here in r²SCAN", "rows": ["O 145 (InGaZn) 2.35 5.56 4.53 4.20 4.71 0.25", "Ga 31 (5 O) 2.51 12.4 7.5 7.6 7.8 0.91", "O 108 (In2Ga2) 2.86 1.50 -1.78 -1.64 -1.90 0.67", "O 97 (In2Ga2) 2.93 -0.74 0.91 0.77 1.03 0.63", "O 143 (Ga3) 3.20 5.54 5.88 5.50 6.07 0.29", "O 128 (In2Ga) 3.21 5.79 5.67 5.21 5.95 0.19", "Ga 35 (4 O) 3.33 16.5 20.2 20.7 20.9 0.65", "O 107 (InGaZn) 3.41 5.31 5.14 4.77 5.35 0.49", "Zn 61 (4 O) 3.41 11.7 25.3 25.7 25.6 0.36", "O 104 (Ga2Zn) 3.46 3.14 5.57 5.32 5.72 0.07", "Ga 45 (4 O) 3.47 19.6 23.1 23.2 24.1 0.36", "In 2 (6 O) 3.52 214 377 374 395 0.33", "O 106 (InGa2Zn) 3.58 2.45 3.00 2.97 3.08 0.40", "In 3 (5 O) 3.60 -124 -141 -138 -148 0.80", "O 158 (Ga2Zn2) 3.63 -2.74 2.90 2.74 3.06 0.74", "O 156 (InGa2) 3.66 5.41 5.33 5.08 5.48 0.43", "O 91 (Ga3Zn) 3.67 2.90 3.76 3.55 3.88 0.36", "In 6 (5 O) 3.70 -272 -304 -302 -320 0.76", "O 76 (InGaZn2) 3.74 2.08 -2.00 -1.94 -2.10 0.92", "Ga 28 (4 O) 3.90 22.3 20.1 20.2 21.0 0.90", "Ga 38 (5 O, was 6 O) 3.91 9.4 12.7 12.8 13.1 0.67", "O 80 (InGa2) 3.94 4.63 4.32 3.94 4.59 0.20"]}, "run_times": ["r²SCAN ground state, with core levels and field gradients, in VASP, 2 runs (168 to 169 atoms): 504 to 707 s each on 16 vCPUs (AMD EPYC, Intel Xeon).", "LAK ground state, with core levels and field gradients, in VASP (169 atoms): 773 s on 16 vCPUs (AMD EPYC).", "HSE06 ground state, with core levels and field gradients, in VASP (169 atoms): 3,138 s on 16 vCPUs (AMD EPYC)."]}